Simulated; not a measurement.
{"formula": "KTlF3", "space_group": "P-1", "property": "relaxed structure and formation energy", "method": {"name": "r²SCAN", "program": "our DFT code", "known_error": "On oxides and halides in our tests, it missed measured formation enthalpies by 0.07 eV per atom and volumes by 1% on average. Its competing phases and elements may have used any of our builds. Put on one zero, their energies agreed within 0.13 meV per atom in nine of ten, but about one magnetic run in fifty ended in another state."}, "notes": ["The values with spin–orbit coupling rest on a further run, with no atom moved. All the others leave it out. In our tests on six compounds, our DFT code and VASP differed by 0.01 eV per atom on average in the coupling's effect on the formation energy.", "The hull is built from a list of measured and predicted phases of these elements, in the same method. Most of those were relaxed by a learned potential and then loosely by DFT, which in a few left the potential's cell as it was.", "Without spin–orbit coupling, which lowers free atoms of Tl, Pb, Bi and Po, the cohesive energy is too high.", "A label such as Tl1 counts that element's sites, in the structure's order.", "The crystal's structure is within 0.1 Å of space group C2/m.", "The formation energy is relative to bcc K, hcp Tl and F₂ molecules.", "The gap of a halide in r²SCAN is typically 25 to 35% too narrow, by our tests."], "structure": {"cell": {"a": 6.371, "b": 6.646, "c": 6.445, "alpha": 61.09, "beta": 59.76, "gamma": 60.46}, "sites": [["K", "2i", 0.2298, 0.2803, 0.246], ["Tl", "1a", 0, 0, 0], ["Tl", "1h", 0.5, 0.5, 0.5], ["F", "2i", 0.2026, 0.6394, 0.3447], ["F", "2i", 0.2043, 0.6373, 0.8143], ["F", "2i", 0.4209, 0.1566, 0.7092]], "relaxed_in": "r²SCAN", "before_relaxation": {"source": "a calculated one from the Open Quantum Materials Database", "space_group": "P-1", "cell": {"a": 6.247, "b": 6.269, "c": 6.347, "alpha": 62.28, "beta": 60.66, "gamma": 62.36}, "sites": [["K", "2i", 0.2325, 0.2688, 0.2637], ["Tl", "1a", 0, 0, 0], ["Tl", "1h", 0.5, 0.5, 0.5], ["F", "2i", 0.197, 0.6762, 0.3388], ["F", "2i", 0.2073, 0.6143, 0.8336], ["F", "2i", 0.4058, 0.1476, 0.6686]]}}, "values": {"formation_energy_eV_per_atom": -2.414, "energy_above_hull_meV_per_atom": 39, "cohesive_energy_eV_per_atom": 3.53, "band_gap_eV": 2.99, "gap_is_direct": false, "least_direct_gap_eV": 3.41, "density_g_per_cm3": 5.12, "volume_Å3_per_atom": 19.48, "magnetic_order": "none", "formation_energy_with_spin_orbit_eV_per_atom": -2.382, "band_gap_with_spin_orbit_eV": 2.96, "least_direct_gap_with_spin_orbit_eV": 3.39, "dimensions_of_bonding": 3, "is_polar": false, "nearest_neighbours_Å": {"Tl–F": 2.18, "K–F": 2.63}, "neighbours": {"K": "7 F (5 at 2.63 to 2.74 and 2 at 3.37 to 3.41 Å) [2 more F at 3.71 to 3.73 Å]", "Tl1": "6 F (2 at 2.65, 2 at 2.66 and 2 at 2.76 Å) [TlF₆ octahedron, angles 80 to 100°]", "Tl2": "6 F at 2.18 Å [TlF₆ octahedron]", "F1": "2 Tl at 2.18 and 2.65 Å and 2 K at 2.66 and 2.72 Å", "F2": "2 Tl at 2.18 and 2.66 Å and 2 K at 2.66 and 2.74 Å", "F3": "2 Tl at 2.18 and 2.76 Å and 3 K (1 at 2.63, 1 at 3.37 and 1 at 3.41 Å)"}, "shortest_distances_of_other_pairs_Å": {"K–Tl": 3.79}, "lowest_mixture_of_other_formulas": [{"formula": "K2TlF5", "space_group": "Pnma", "share_of_atoms": 0.8, "formation_energy_eV_per_atom": -2.596, "structure_is_from": "Alexandria"}, {"formula": "TlF", "space_group": "Pbcm", "share_of_atoms": 0.2, "formation_energy_eV_per_atom": -1.882, "structure_is_from": "the Materials Project"}], "energy_above_that_mixture_meV_per_atom": 39}, "notes_on_the_results": {"notes": ["DFT reaches this structure both by itself and after a learned potential has taken the relaxation's first steps. No distortion of lower symmetry was looked for, except any that an order of spins or orbitals brings, so the crystal may be unstable against one.", "Through its 6 F, each Tl shares corners with 6 Tl (Tl–F–Tl 138 to 144°). That count leaves out K.", "Another structure of this formula, one from Alexandria in space group C2/c, lies 8 meV per atom below the crystal. That structure has a formation energy of −2.422 eV per atom and 19.3 Å³ per atom, and is listed with 20 atoms in its primitive cell. On its own mesh of k-points, that structure's gap is 3.1 eV in r²SCAN.", "No moments survive from a start with parallel spins.", "The band gap is indirect, from the zone-boundary point k = (0.5, 0, 0.5) to the zone-boundary point k = (0, 0.5, 0). The least direct gap lies at a point near k = (0.1, −0.4, 0.2). Here k is in the reciprocal axes of the conventional cell."]}, "run_times": {"relaxation_and_ground_state": ["The learned potential PET-MAD, first guess at the structure, which DFT may not use (10 atoms): 9 s on 4 vCPUs (AMD EPYC).", "Our DFT code, r²SCAN single point, 3 runs (10 atoms): from 4 s (3×3×3 k-mesh) to 15 s (48 k-points, spin-polarised) on 4 vCPUs (Intel Xeon), summing to 29 s.", "Our DFT code, r²SCAN relaxation, 3 runs (10 atoms): from 6 s (6×6×6 k-mesh, 2 steps) to 11 s (48 k-points, 11 steps) on 16 vCPUs, summing to 24 s.", "Our DFT code, r²SCAN relaxation, 2 runs (10 atoms, 36 k-points): 18 s (5 steps) and 24 s (8 steps) on 4 vCPUs (Intel Xeon).", "Our DFT code, r²SCAN single point with band energies, 2 runs (10 atoms, 48 k-points): 6 s (bands at 228 k-points) and 7 s (bands at 105 k-points) on 16 vCPUs.", "Our DFT code, r²SCAN single point with band energies (10 atoms, 48 k-points, bands at 15 k-points): 10 s on 4 vCPUs (Intel Xeon).", "Our DFT code, r²SCAN+SOC single point with band energies (10 atoms, 3×3×3 k-mesh, bands at 10 k-points): 8 s on 16 vCPUs (Intel Xeon).", "Together these used 18 vCPU-minutes."]}}